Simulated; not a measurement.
{"formula": "YRhPdZn", "space_group": "F-43m", "property": "relaxed structure and formation energy", "method": {"name": "r²SCAN", "program": "dft", "known_error": "On alloys and other crystals with few anions or none in our tests, it missed measured formation enthalpies by 0.05 eV per atom and volumes by 1.5% on average. Its competing phases and elements may have used any of our builds. Put on one zero, their energies agreed within 0.13 meV per atom in nine of ten, but about one magnetic run in fifty ended in another state."}, "notes": ["A learned potential took the relaxation's first steps, and DFT finished it. No distortion of lower symmetry was looked for, except any that an order of spins or orbitals brings, so the crystal may be unstable against one.", "The hull is built from a list of measured and predicted phases of these elements, in the same method. Most of those were relaxed by a learned potential and then loosely by DFT, which in a few left the potential's cell as it was.", "In our tests the cohesive energies of 22 transition metals missed by 0.4 eV per atom on average, and a compound carries its elements' errors in proportion.", "The states at the Fermi level are averaged over about 0.1 eV.", "Our list of phases has no other structure of this formula, so none was compared."], "caution": "Some of these results are doubtful; see the notes after them.", "values": {"formation_energy_eV_per_atom": -0.694, "energy_above_hull_meV_per_atom": 71, "cohesive_energy_eV_per_atom": 4.48, "band_gap_eV": 0.0, "states_at_fermi_level_per_eV_per_atom": 0.54, "unenhanced_sommerfeld_coefficient_mJ_per_K2_per_mol_of_atoms": 1.26, "density_g_per_cm3": 8.89, "volume_Å3_per_atom": 16.97, "magnetic_order": "none", "dimensions_of_bonding": 3, "is_polar": false, "nearest_neighbours_Å": {"Rh–Zn": 2.8, "Y–Pd": 2.8, "Y–Rh": 2.8}, "neighbours": {"Y": "4 Rh at 2.80 Å, 4 Pd at 2.80 Å and 6 Zn at 3.24 Å", "Rh": "4 Y at 2.80 Å, 4 Zn at 2.80 Å and 6 Pd at 3.24 Å", "Pd": "4 Y at 2.80 Å, 4 Zn at 2.80 Å and 6 Rh at 3.24 Å", "Zn": "4 Rh at 2.80 Å, 4 Pd at 2.80 Å and 6 Y at 3.24 Å"}, "lowest_mixture_of_other_formulas": [{"formula": "Y6Pd13Zn4", "space_group": "Im-3m", "share_of_atoms": 0.345, "formation_energy_eV_per_atom": -0.859, "structure_is_by_analogy": true}, {"formula": "Y2Rh2Zn", "space_group": "Immm", "share_of_atoms": 0.225, "formation_energy_eV_per_atom": -0.816, "structure_is_from": "OQMD"}, {"formula": "RhPdZn2", "space_group": "P4/mmm", "share_of_atoms": 0.22, "formation_energy_eV_per_atom": -0.563, "structure_is_from": "OQMD"}, {"formula": "Y2Rh3Zn", "space_group": "R-3m", "share_of_atoms": 0.21, "formation_energy_eV_per_atom": -0.77, "structure_is_by_analogy": true}], "energy_above_that_mixture_meV_per_atom": 71}, "structure": {"cell": {"a": 6.476}, "sites": [["Y", "4a", 0, 0, 0], ["Rh", "4c", 0.25, 0.25, 0.25], ["Pd", "4d", 0.75, 0.75, 0.75], ["Zn", "4b", 0.5, 0.5, 0.5]], "relaxed_in": "r²SCAN", "before_relaxation": {"source": "a calculated one from the Alexandria database", "space_group": "F-43m", "cell": {"a": 6.535}, "sites": [["Y", "4a", 0, 0, 0], ["Rh", "4c", 0.25, 0.25, 0.25], ["Pd", "4d", 0.75, 0.75, 0.75], ["Zn", "4b", 0.5, 0.5, 0.5]]}}, "notes_on_the_results": {"notes": ["In a separate calculation of its elastic constants at 0 K, a strain lowered the structure's energy, so it came out mechanically unstable. These values are for it undistorted.", "The formation energy is relative to hcp Y (ferromagnetic in r²SCAN, unlike the real metal; the moments lower that metal by about 40 meV per Y atom), fcc Rh, fcc Pd (ferromagnetic in r²SCAN, unlike the real metal; the moments lower that metal by about 10 meV per Pd atom) and hcp Zn.", "No lower state came from starting with parallel or opposed spins."]}, "run_times": {"relaxation_and_ground_state": ["The learned potential PET-MAD, first guess at the structure, which DFT may not use (4 atoms): 14 s on 4 vCPUs (AMD EPYC).", "r²SCAN single point, 7 runs: from 7 s (4 atoms, 8×8×8 k-mesh, spin-polarised, light settings) to 40 s (8 atoms, 256 k-points, spin-polarised, light settings) on 4 vCPUs (Intel Xeon), summing to 1.8 min.", "r²SCAN relaxation, 2 runs (4 atoms, 4 steps): 7 s (8×8×8 k-mesh) and 42 s (15×15×15 k-mesh) on 4 vCPUs (Intel Xeon).", "r²SCAN single point with band energies (4 atoms, 9×9×9 k-mesh, bands at 108 k-points): 27 s on 4 vCPUs (Intel Xeon).", "Together these used 13 vCPU-minutes."]}}